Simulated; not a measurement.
{"step": "CH3OH* + I* → CH3O* + HI*", "face": "Mo(321)", "about": "Part of a network of reactions for the thermal atomic layer deposition of Mo on itself. The slab was cut from the crystal at rev-vdW-DF2's lattice (a = 3.149 Å), and is 8.2 Å thick, with its lowest 45% of atoms held. It has narrow (110) terraces, between close-packed steps. In rev-vdW-DF2's tests of this slab with Cl, CO and an adatom, a finer k-mesh than the energies' moved an energy of adsorption by up to 0.02 eV (0.9%), a wider cell (where the site was the same) by 0.010 eV (0.5%), and more held layers by 0.007 eV (0.4%), where the percentages are of those energies' mean size.", "method": "Plane-wave PAW DFT in our DFT code. rev-vdW-DF2 made the structures and vibrations, from starts that learned potentials proposed, and r²SCAN+rVV10, optB88-vdW and RPBE are single points on those structures. optB88-vdW is close kin to rev-vdW-DF2, so their agreement shows little, and RPBE has no dispersion, so it binds large fragments too weakly. A star marks what is adsorbed. Each fragment is alone in its cell on a clean face, where a film that grows is crowded and rough. Energies are electronic, with no zero-point energy unless they say so. The slab is Mo66, with its lowest 30 atoms held, in a cell of 1.11 nm² by 25 Å, with a dipole correction. Its k-mesh is 2×2 shifted for structures and 3×3 for energies, which are extrapolated from a Gaussian smearing of 0.2 eV. Each energy had a search for lower electronic states. rev-vdW-DF2's also tested for a magnet, and the other methods have spin only where it found one. Wavenumbers are with the slab held still, so by the reduced mass the stretch of a bond to one of its atoms is too low, by up to about half where that atom is much the lighter. Reactants and products are each at their lowest found, and apart, from runs that aren't among those timed here. Atoms count as bonded within 1.22 times the sum of their covalent radii plus 0.1 Å, and hollows of different stacking aren't told apart.", "search": "The learned potential PET-MAD began 18 scans and 40 guesses with the bonds half made, and refined the lowest, which it also tried at 24 other places. Another learned potential climbed from 32 copies of the lowest tops. DFT tried 1 of the lowest paths, and a lower one may exist. Moves between sites and conformers are taken to be faster than the step. One calculator jumped between all these structures, which is the likely cause of any warning on its trajectory's energy.", "known_errors": ["Against 15 barriers of small molecules on Ru, Rh, Ir and NiAl, derived from measurements (three are those of functionals that match molecular beams, one of them RPBE), the mean absolute error was 0.41 eV (46% of the mean size) in rev-vdW-DF2, 0.50 (55%) in r²SCAN+rVV10, 0.35 (39%) in optB88-vdW and 0.16 (18%) in RPBE. On average rev-vdW-DF2 put the 7 from the gas 0.56 eV (77%) too low, the 5 splittings on the surface 0.29 eV (31%) too low and the 3 recombinations 0.28 eV (22%) too high. In rev-vdW-DF2, 29 differences between them of over 0.2 eV (0.87 on average) were 58% off, and 86% had the right sign. So rev-vdW-DF2 missed our pass mark (0.2 eV and 25%, with differences under 50% off and 85% right in sign). RPBE met it. Trends between faces are barely tested. No measured case had a halogen, a precursor or a large ligand, or was on Mo or a silicide.", "A random 162 steps were searched again on PET-MAD alone, about three times as hard and from another seed. In rev-vdW-DF2 its top was over 0.1 eV lower (about 14% of a typical barrier) in 24, and that much higher in 11. Only 10 of the lower ones were converged saddles that lead to the products, and those were at most 0.5 eV lower.", "As a test of the program alone, VASP made r²SCAN+rVV10 single points on the same structures for 1099 steps of smaller fragments without spin. Its barriers differed from our DFT code's by a mean 0.004 eV (0.6% of their mean size), and by at most 0.03."], "outcome": "The top is a saddle that was converged on DFT's forces, with a negative curvature along its mode. DFT relaxations from its two sides gave the structures before and after it. Those could stop at 0.05 eV/Å, so either may be a shelf and no true minimum.", "top_above_the_reactants_eV": {"rev-vdW-DF2": 0.88, "r²SCAN+rVV10": 1.04, "optB88-vdW": 0.86, "RPBE": 1.08, "range": "0.22 eV, 23% of their mean size (0.18 eV without RPBE)"}, "reaction_energy_eV": {"rev-vdW-DF2": 0.74, "r²SCAN+rVV10": 0.88, "optB88-vdW": 0.7, "RPBE": 0.76, "range": "0.18 eV, 23% of their mean size (0.18 eV without RPBE)", "signs": "agree"}, "rates": {"about": "By transition-state theory, at kT/h over the highest in free energy of the top and the two sides, with no tunnelling, diffusion or count of equivalent paths. Where two fragments meet, a constant is per site, and is to be multiplied by both coverages. The adsorbate's atoms vibrate harmonically on a rigid slab, with imaginary modes and those under 50 cm⁻¹ raised to that, which understates the entropy of what is loosely bound.", "°C": [200, 300, 400], "forward": {"rev-vdW-DF2_zero_point_change_to_the_top_eV": -0.16, "rev-vdW-DF2_prefactor_over_the_top_at_300_°C_per_s": "1.7e+12", "log10_rate_constant_per_s": {"rev-vdW-DF2": [4.5, 5.9, 6.8], "r²SCAN+rVV10": [2.8, 4.5, 5.7], "optB88-vdW": [4.8, 6.1, 7.0], "RPBE": [2.3, 4.1, 5.3], "range": [2.5, 2.0, 1.7], "range_without_RPBE": [2.0, 1.6, 1.3]}}, "backward": {"rev-vdW-DF2_zero_point_change_to_the_top_eV": -0.01, "rev-vdW-DF2_prefactor_over_the_top_at_300_°C_per_s": "1.8e+12", "log10_rate_constant_per_s": {"rev-vdW-DF2": [10.8, 11.1, 11.3], "r²SCAN+rVV10": [10.7, 10.9, 11.1], "optB88-vdW": [10.6, 10.9, 11.1], "RPBE": [8.9, 9.5, 9.9], "range": [1.9, 1.6, 1.4], "range_without_RPBE": [0.2, 0.2, 0.2]}}}, "in_rev-vdW-DF2": {"apart": {"CH3OH*": "O to 2 Mo", "I*": "I to 3 Mo", "CH3O*": "O to 2 Mo", "HI*": "I to 2 Mo"}, "along_the_path": {"before": {"eV_against_the_top_on_the_structures_mesh": -0.64, "parting_O5–H6_Å": 1.0, "forming_H6–I7_Å": 2.5, "bonded": "O to 2 Mo; I to 2 Mo"}, "top": {"eV_against_the_top_on_the_structures_mesh": 0.0, "parting_O5–H6_Å": 1.72, "forming_H6–I7_Å": 1.74, "bonded": "O to 2 Mo; I to 2 Mo"}, "after": {"eV_against_the_top_on_the_structures_mesh": -0.13, "parting_O5–H6_Å": 2.83, "forming_H6–I7_Å": 1.74, "bonded": "O to 2 Mo; I to 2 Mo"}}, "at_the_top": {"bonds_to_the_slab_Å": {"O5–Mo(s)": [2.15, 2.16], "I7–Mo(s)": [2.87, 2.92]}, "own_bonds_Å": {"C1–H2": 1.1, "C1–H3": 1.1, "C1–H4": 1.1, "C1–O5": 1.45, "H6–I7": 1.74}, "bader_charge_e": -0.61, "bader_charges_e": {"C1": 0.44, "H2": 0.02, "H3": 0.03, "H4": 0.02, "O5": -1.11, "H6": 0.08, "I7": -0.08}, "work_function_eV": {"clean": 4.45, "with_it": 3.84}, "d_band_centre_of_the_bonded_atoms_when_clean_eV": -0.18, "largest_move_of_a_slab_atom_Å": 0.14, "wavenumbers_cm-1": "308i 55 60 96 100 111 162 276 303 424 587 960 1131 1135 1397 1430 1437 1448 2913 2991 3001", "structure_Å": "C1 0.00 0.00 2.70; H2 -0.72 0.48 3.38; H3 0.62 0.77 2.21; H4 0.65 -0.68 3.27; O5 -0.72 -0.76 1.70; H6 -1.52 -2.16 2.31; I7 -2.40 -3.55 1.74; Mo(s) -1.82 0.19 0.11; Mo(s) 0.19 -1.75 0.02; Mo(s) -2.87 -2.19 -0.75; Mo(s) -0.86 -4.13 -0.68"}}, "run_times": ["a search for a fragment's poses with the learned potential PET-MAD (72 atoms): 202 s on 16 vCPUs (Intel Xeon).", "a search for a step's saddles with the learned potential PET-MAD (73 atoms): 791 s on 16 vCPUs (Intel Xeon).", "rev-vdW-DF2 search for a saddle and its ends in our DFT code, with the learned potential PET-MAD choosing the steps (73 atoms): 726 s on 16 vCPUs (Intel Xeon).", "rev-vdW-DF2 relaxation of a slab in our DFT code (66 atoms): 29 s on 16 vCPUs (AMD EPYC).", "rev-vdW-DF2 single point on a slab in our DFT code, with a search for lower electronic states, 3 runs (66 to 73 atoms): 16 to 1,089 s each on 16 vCPUs (AMD EPYC, Intel Xeon).", "r²SCAN+rVV10 single point on a slab in our DFT code, with a search for lower electronic states, 2 runs (66 to 73 atoms): 117 to 250 s each on 16 vCPUs (AMD EPYC, Intel Xeon).", "optB88-vdW single point on a slab in our DFT code, with a search for lower electronic states, 2 runs (66 to 73 atoms): 36 to 53 s each on 16 vCPUs (AMD EPYC).", "RPBE single point on a slab in our DFT code, with a search for lower electronic states, 2 runs (66 to 73 atoms): 34 to 46 s each on 16 vCPUs (AMD EPYC).", "searches for saddles and their ends with a learned potential, and not DFT (73 atoms): 21 s on one shared H100.", "rev-vdW-DF2 force constants of an adsorbate by finite differences in our DFT code, 2 runs (73 atoms): 276 to 362 s each on 16 vCPUs (AMD EPYC)."]}